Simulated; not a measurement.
{"formula": "TaPt3Zn2", "space_group": "P4/mmm", "property": "electric field gradients and quadrupole couplings", "method": {"name": "r²SCAN", "program": "dft", "known_error": "These runs use's own PAW data, which differ from the ground state's."}, "notes": ["The gradients are for atoms at rest. Vzz is the tensor's principal value of largest size. A coupling is the size of eQVzz/h, for the isotope's tabulated quadrupole moment Q (Stone, IAEA, INDC(NDS)-0833, 2021). A site's number counts its element's sites in the structure's order.", "Spin–orbit coupling is left out, which can move the gradients at and beside Ta and Pt. In our tests it moved some heavy elements' by next to nothing, and Bi's in Bi₂Se₃ by over half."], "caution": "Some of these results are doubtful; see the notes after them.", "structure": {"cell": {"a": 2.847, "c": 10.985}, "sites": [["Ta", "1a", 0, 0, 0], ["Pt", "1d", 0.5, 0.5, 0.5], ["Pt", "2h", 0.5, 0.5, 0.1779], ["Zn", "2g", 0, 0, 0.3426]], "relaxed_in": "r²SCAN", "starting_structure": "a calculated one from the Alexandria database"}, "values": {"sites": {"Ta": {"Vzz_1e21_V_per_m2": 0.67, "asymmetry": 0.0, "isotope": "181Ta", "quadrupole_coupling_size_MHz": 51.0, "highest_NQR_line_MHz": 10.9}, "Pt1": {"Vzz_1e21_V_per_m2": 13.0, "asymmetry": 0.0, "Vzz_axis": "along c"}, "Pt2": {"Vzz_1e21_V_per_m2": 3.02, "asymmetry": 0.0, "Vzz_axis": "along c"}, "Zn": {"Vzz_1e21_V_per_m2": -1.13, "asymmetry": 0.0, "isotope": "67Zn", "quadrupole_coupling_size_MHz": 3.33, "highest_NQR_line_MHz": 1.0}}}, "ground_state": {"method": "r²SCAN", "program": "dft", "energy_above_hull_meV_per_atom": 11, "magnetic_order": "none"}, "notes_on_the_results": {"notes": ["By Löwdin's projections in the DFT code, Pt1's d orbitals hold 9.31 electrons, and dxy + dx²−y² − (dxz + dyz)/2 − dz² is −0.07, with z along the axis of Vzz; Pt2's d orbitals hold 9.04 electrons, and dxy + dx²−y² − (dxz + dyz)/2 − dz² is −0.04, with z along the axis of Vzz. These counts move charge from anions to cations, so they compare only between sites with like neighbours, and to about 0.03 electron. A positive imbalance makes Vzz more positive, but uneven p orbitals, which aren't counted, often outweigh it.", "The gradient at Pt1 and Pt2 is what is left of large parts that cancel.", "At Ta and Zn, a coarser mesh of k-points may change the gradient by up to a quarter, or by 0.04 × 10²¹ V/m² where it is small.", "We haven't compared a gradient at Pt1 and Pt2 with measurement, so the known error doesn't cover it."]}, "run_times": {"this_property": ["r²SCAN single point with electric field gradients (6 atoms, 4,410 k-points): 98 s on 4 vCPUs (Intel Xeon).", "r²SCAN single point with electric field gradients on a coarser k-mesh as a check (6 atoms, 1,936 k-points): 27 s on 4 vCPUs (Intel Xeon).", "r²SCAN single point (6 atoms, 972 k-points): 22 s on 4 vCPUs (AMD EPYC).", "Together these used 9.8 vCPU-minutes."]}}